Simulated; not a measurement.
{"formula": "BaNiSi2", "space_group": "R-3m", "property": "plasma frequency and Fermi velocity", "method": {"name": "r²SCAN", "program": "The DFT code and BoltzTraP2 26.3.1", "known_error": "In our tests on 28 metals, its plasma frequencies missed the measured ones by 13% in the median and were mostly too high, most of all in the magnets Fe and FeSn, at 1.7 and 2.6 times the measured."}, "notes": ["BoltzTraP2 interpolated the bands from 663 irreducible k-points. The sums over the Fermi surface are at 300 K, without spin–orbit coupling. The plasma frequency is Drude's, unscreened. All electrons are taken to have one mean free path λ, which isn't calculated. Correlations that make electrons heavier are left out."], "structure": {"cell": {"a": 3.947, "c": 18.292}, "sites": [["Ba", "3a", 0, 0, 0], ["Ni", "3b", 0, 0, 0.5], ["Si", "6c", 0, 0, 0.2008]], "relaxed_in": "r²SCAN", "starting_structure": "a calculated one from the Alexandria database"}, "values": {"plasma_frequency_eV": 4.1, "rms_fermi_velocity_1e5_m_per_s": 5.66, "resistivity_times_mean_free_path_1e-16_ohm_m2": 18.2, "lowest_plasma_frequency_eV": 2.81, "highest_plasma_frequency_eV": 4.61, "resistivity_times_mean_free_path_along_best_axis_1e-16_ohm_m2": 15.0, "resistivity_times_mean_free_path_along_worst_axis_1e-16_ohm_m2": 32.0}, "ground_state": {"method": "r²SCAN", "program": "dft", "energy_above_hull_meV_per_atom": 41, "magnetic_order": "none"}, "notes_on_the_results": {"notes": ["The plasma frequency is 4.61 eV in the ab plane and 2.81 along c, with a root mean square of 4.10. On their own k-mesh, these sums have 0.41 states per eV and atom at the Fermi level.", "The resistivity times λ is 15.0 × 10⁻¹⁶ Ω m² in the ab plane and 32.0 along c, with a harmonic mean of 18.2.", "The remaining notes are on the crystal's structure and ground state.", "The crystal lies 41 meV per atom above another structure of this formula, one from Alexandria in space group Pmmn."]}, "run_times": {"this_property": ["r²SCAN single point with band energies, 5 runs (4 atoms, 500 k-points): from 7 s (bands at 98 k-points) to 17 s (bands at 663 k-points) on 4 vCPUs (AMD EPYC), summing to 57 s.", "BoltzTraP2, band interpolation and Boltzmann transport, 3 runs (4 atoms, 4 bands): from 5 s (98 irreducible k-points) to 10 s (663 irreducible k-points) on 4 vCPUs (AMD EPYC), summing to 25 s.", "Together these used 5.5 vCPU-minutes."]}}